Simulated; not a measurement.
{"title": "On fluorinated α-Al₂O₃(0001), with 15.3 F per nm², one Al atom takes 1 Cl in exchange for the surface's halide", "sort": "ligand exchange", "process": "A model of a step in thermal atomic layer etching. Materials and reagents are varied systematically, so this pair needn't be a known or workable etch.", "surface": "fluorinated α-Al₂O₃(0001), with 15.3 F per nm². The reacting atom is one of the top Al atoms, chosen for its bonds to F. It starts with 3 O and 3 F as neighbours, of which no F is terminal.", "notation": "Each energy is that of its equation's right side less the left, so it's negative where energy is released. What isn't in square brackets is a gas.", "series": [{"series": "On fluorides and fluorinated surfaces, a metal atom takes 1 Cl in exchange for the surface's halide", "what_changes": "the surface", "here": "fluorinated α-Al₂O₃(0001), with 15.3 F per nm²"}, {"series": "On surfaces of Al₂O₃ that end in a halide, a metal atom takes 1 Cl in exchange for the surface's halide", "what_changes": "the face or the site", "here": "fluorinated α-Al₂O₃(0001), with 15.3 F per nm²"}, {"series": "On fluorinated α-Al₂O₃(0001), with 15.3 F per nm², one Al atom takes 1 of an anionic ligand in exchange for the surface's halide", "what_changes": "the ligand", "here": "Cl"}, {"series": "On fluorinated α-Al₂O₃(0001), with 15.3 F per nm², one Al atom takes one Cl after another", "what_changes": "their number", "here": 1}], "method": {"slab": "The slab was cut from the bulk crystal, with 4 Al–O₃–Al layers, of which the lowest is held. Each outer Al and its three O were replaced by three F. Its back has the same ending, which is held too. For this record DFT relaxed all but the 28 held atoms of the slab's 126 (Al₄₂O₄₂F₄₂), in a periodic cell of 12.58 by 12.58 Å at 120° (1.37 nm²) that is 25 Å high.", "dft": "Plane-wave PAW DFT in our DFT code, with a cutoff of 570 eV (around which the plane waves fade out), the Γ point alone, Gaussian smearing of 0.02 eV and a dipole correction. Each gas is one molecule in a box, at the same cutoff. Structures were converged on r²SCAN+rVV10's own forces, to 0.03 eV/Å unless a doubt says otherwise, by our optimiser, in which a learned potential only chooses the next point. Each energy is then a single point with a search for lower electronic states, magnetic ones included. The values in HSE06-D3(BJ), rev-vdW-DF2, RPBE and ωB97M-V are such single points on r²SCAN+rVV10's structures, and not those methods' own minima or saddles. RPBE has no dispersion term, so can put a state that dispersion binds, as it does a large adsorbed molecule, far too high.", "search": "Each changed surface was searched with the potential PET-MAD-S 1.6, learned from r²SCAN without spin, with D3(BJ) added, in 144 to 480 relaxations from random starts, short hot dynamics, ligands placed anew and hops of anions. Only forms in which every ligand is whole and bonded to the reacting atom, and no other metal atom has moved by over 1.6 Å, were counted. Those counts include a deeper search, from new starts and with more moves of anions, for the surface without its Al atom and 3 F. The vacancy was also searched without the limit on moves, which gained 0.1 eV at most. Molecules' shapes and spins were searched with the learned potential OrbMol-v2. DFT relaxed the lowest one or few of each, and its own lowest is given. A lower form may exist."}, "known_errors": ["This sort missed our check against the temperatures at which chlorosilanes and TiCl₄ begin to etch fluoride powders, which tests only an order. Over 17 cases, the energy of an atom's whole removal from one flat face in r²SCAN+rVV10 put 28 of 38 like pairs (74%) in the measured order, where the mark was 75% and chance gives 50%. Those cases rest on seven slabs, and no other ligand or sort of surface was tested.", "A search with twice the effort and another seed led DFT to a form of one of the changed surfaces over 0.1 eV lower in 11 of 46 repeated cases (by up to 1.33 eV). Those repeats were made without any deeper search. On halides, slabs with 1.5 to 2.1 times the atoms changed 12 cases' energies by 0.076 eV on average (2.1% of their mean size), and by at most 0.22. VASP, on the same structures and where it found the same total moments, changed 26 cases' energies by 0.035 eV on average (1.3% of their mean size), and by at most 0.18. A finer k-mesh changed 24 cases' energies by 0.007 eV on average (0.2% of their mean size), and by at most 0.08.", "With two or more ligands on the atom, one search alone can miss a far lower form. ", "Molecules and crystals passed our check of the changes between like cases, against measured or tabulated enthalpies, which include the vibrations that these energies lack. r²SCAN+rVV10's mean errors, with their shares of the enthalpies' mean size, were 0.17 eV (5%) for 19 sublimations of halides, 0.10 eV (9%) for 13 gaseous dimers and adducts, 0.31 eV (33%) for 9 gas reactions that each exchange two to four F for Cl (half of it from InF₃ alone) and 0.33 eV (35%) for 4 reactions that form gaseous acetylacetonates. In the first two groups its values mostly lie above the enthalpies. On r²SCAN+rVV10's structures the four shares were 4, 8, 50 and 52% in HSE06-D3(BJ); 11, 10, 39 and 46% in rev-vdW-DF2; 43, 42, 41 and 53% in RPBE; 4, 5, 35 and 24% in ωB97M-V.", "Energies are electronic ones, extrapolated to no smearing, with no zero-point, thermal or entropy terms and no spin–orbit coupling. They hold for this slab and coverage, and the slab's size wasn't varied for this case.", "These are differences between minima. No barrier was calculated, nor any decomposition of the ligands, and each gas is the one written molecule, though some would condense or form larger ones."], "doubts": ["Its metal atoms are sixfold, under a closed layer of bridging F, so it's probably far less reactive than a rough fluorinated surface."], "values": [{"quantity": "energy to take up the last ligand from its acid", "definition": "[the starting surface] + HCl → [the surface with 1 Cl on its Al atom and 1 F fewer] + HF", "eV": {"r²SCAN+rVV10": 1.15, "HSE06-D3(BJ)": 0.95, "rev-vdW-DF2": 1.1, "RPBE": 1.3, "ωB97M-V": 1.07}, "agreement": "The 4 methods with dispersion agree on the sign, and span 0.20 eV, or 17% of r²SCAN+rVV10's value. RPBE, without dispersion, has the same sign as r²SCAN+rVV10."}, {"quantity": "energy for the atom to leave with its ligands", "definition": "[the surface with 1 Cl on its Al atom and 1 F fewer] → [the surface without its Al atom and 3 F] + AlF₂Cl", "eV": {"r²SCAN+rVV10": 3.92, "HSE06-D3(BJ)": 3.81, "rev-vdW-DF2": 3.14, "RPBE": 1.35, "ωB97M-V": 3.81}, "agreement": "The 4 methods with dispersion agree on the sign, and span 0.78 eV, or 20% of r²SCAN+rVV10's value. RPBE, without dispersion, has the same sign as r²SCAN+rVV10."}, {"quantity": "energy for the atom to leave as its plain halide", "definition": "[the starting surface] → [the surface without its Al atom and 3 F] + AlF₃", "eV": {"r²SCAN+rVV10": 4.86, "HSE06-D3(BJ)": 4.6, "rev-vdW-DF2": 4.01, "RPBE": 2.45, "ωB97M-V": 4.67}, "agreement": "The 4 methods with dispersion agree on the sign, and span 0.85 eV, or 17% of r²SCAN+rVV10's value. RPBE, without dispersion, has the same sign as r²SCAN+rVV10."}, {"quantity": "energy of the whole removal from this site", "definition": "[the starting surface] + HCl → [the surface without its Al atom and 3 F] + AlF₂Cl + HF", "eV": {"r²SCAN+rVV10": 5.07, "HSE06-D3(BJ)": 4.76, "rev-vdW-DF2": 4.24, "RPBE": 2.64, "ωB97M-V": 4.88}, "agreement": "The 4 methods with dispersion agree on the sign, and span 0.83 eV, or 16% of r²SCAN+rVV10's value. RPBE, without dispersion, has the same sign as r²SCAN+rVV10."}, {"quantity": "dimerisation energy of the product", "definition": "2 AlF₂Cl → (AlF₂Cl)₂", "eV": {"r²SCAN+rVV10": -2.2, "HSE06-D3(BJ)": -2.05, "rev-vdW-DF2": -1.88, "RPBE": -1.54, "ωB97M-V": -2.08}, "agreement": "The 4 methods with dispersion agree on the sign, and span 0.32 eV, or 15% of r²SCAN+rVV10's value. RPBE, without dispersion, has the same sign as r²SCAN+rVV10."}, {"quantity": "energy to take up the last ligand from another reagent", "definition": "[the starting surface] + SiCl₄ → [the surface with 1 Cl on its Al atom and 1 F fewer] + SiFCl₃", "eV": {"r²SCAN+rVV10": 0.61, "HSE06-D3(BJ)": 0.52, "rev-vdW-DF2": 0.62, "RPBE": 0.83, "ωB97M-V": 0.55}, "agreement": "The 4 methods with dispersion agree on the sign, and span 0.10 eV, or 16% of r²SCAN+rVV10's value. RPBE, without dispersion, has the same sign as r²SCAN+rVV10."}, {"quantity": "energy of the whole removal from this site by that reagent", "definition": "[the starting surface] + SiCl₄ → [the surface without its Al atom and 3 F] + AlF₂Cl + SiFCl₃", "eV": {"r²SCAN+rVV10": 4.53, "HSE06-D3(BJ)": 4.32, "rev-vdW-DF2": 3.76, "RPBE": 2.18, "ωB97M-V": 4.36}, "agreement": "The 4 methods with dispersion agree on the sign, and span 0.77 eV, or 17% of r²SCAN+rVV10's value. RPBE, without dispersion, has the same sign as r²SCAN+rVV10."}], "states": {"about": "All of these are r²SCAN+rVV10's, unless a key names another method. An atom's number is its place in the cell, and a bonded neighbour is any atom within about 1.3 times the sum of the covalent radii. A slab's gap and edges are those of the whole thin slab at its k-points, surface states and underside included, so they aren't the material's own. Where a molecule has no bound empty level, its LUMO is a state of its box. The dipole is the whole cell's, and is positive where its positive end is on top. Numbers differ from state to state. Positions are those of the reacting atom, its ligands and their bonded neighbours, or of the atoms around a vacancy, with the vacuum along +z.", "each": [{"state": "the starting surface", "formula": "Al₄₂O₄₂F₄₂", "bonded_neighbours_Å": {"Al104": "F113 1.76, F116 1.76, F120 1.76, O79 1.92, O74 1.92, O73 1.92"}, "bonds_that_tie_it_to_the_surface_Å": {"Al104": [1.76, 1.76, 1.76, 1.92, 1.92, 1.92]}, "bader_charges_e": {"Al104": 2.62}, "gap_eV": {"r²SCAN+rVV10": 7.71, "HSE06-D3(BJ)": 8.7}, "band_edges_from_the_vacuum_eV": {"r²SCAN+rVV10": {"highest_filled": -9.32, "lowest_empty": -1.61}, "HSE06-D3(BJ)": {"highest_filled": -10.19, "lowest_empty": -1.5}}, "dipole_e_Å": -0.04, "positions_Å": "O73 1.11 0.96 10.24; O74 0.28 -1.44 10.24; O79 -1.39 0.48 10.24; Al104 0.00 0.00 11.48; F113 1.52 -0.31 12.31; F116 -1.03 -1.15 12.31; F120 -0.49 1.47 12.31"}, {"state": "the surface with 1 Cl on its Al atom and 1 F fewer", "formula": "Al₄₂O₄₂ClF₄₁", "bonded_neighbours_Å": {"Al104": "F119 1.76, F115 1.77, O79 1.92, O74 1.93, O73 1.93, Cl126 2.19"}, "bonds_that_tie_it_to_the_surface_Å": {"Al104": [1.76, 1.77, 1.92, 1.93, 1.93]}, "ligands'_bonds_to_metal_atoms_Å": ["Cl: Cl126–Al95 2.37, Cl126–Al104 2.19"], "rise_from_its_starting_place_Å": 0.04, "bader_charges_e": {"Al104": 2.6, "Cl126": -0.8}, "gap_eV": {"r²SCAN+rVV10": 7.19, "HSE06-D3(BJ)": 8.04}, "band_edges_from_the_vacuum_eV": {"r²SCAN+rVV10": {"highest_filled": -8.81, "lowest_empty": -1.62}, "HSE06-D3(BJ)": {"highest_filled": -9.54, "lowest_empty": -1.5}}, "dipole_e_Å": -0.06, "positions_Å": "O73 1.12 0.95 10.31; O74 0.27 -1.44 10.26; O79 -1.39 0.49 10.23; Al95 2.74 0.54 11.18; Al104 -0.06 0.00 11.52; F115 -1.18 -1.16 12.25; F119 -0.54 1.50 12.31; Cl126 1.53 -0.50 12.94"}, {"state": "HCl", "formula": "HCl", "bonded_neighbours_Å": {"H1": "Cl2 1.28"}, "bader_charges_e": {"H1": 0.29, "Cl2": -0.29}}, {"state": "HF", "formula": "HF", "bonded_neighbours_Å": {"H1": "F2 0.92"}, "bader_charges_e": {"H1": 0.72, "F2": -0.72}}, {"state": "the surface without its Al atom and 3 F", "formula": "Al₄₁O₄₂F₃₉", "bonded_neighbours_Å": {"O74": "Al96 1.75, Al70 1.79, Al62 1.88", "O79": "Al92 1.75, Al69 1.79, Al62 1.88", "O73": "Al95 1.75, Al67 1.79, Al62 1.88", "Al96": "O74 1.75, O78 1.82, O83 1.86, F112 1.85, F118 1.86", "Al92": "O79 1.75, O76 1.82, O82 1.86, F106 1.85, F116 1.86", "Al95": "O73 1.75, O81 1.82, O88 1.86, F115 1.85, F111 1.86", "F116": "Al103 1.78, Al92 1.86", "F111": "Al99 1.78, Al95 1.86"}, "gap_eV": {"r²SCAN+rVV10": 6.72, "HSE06-D3(BJ)": 7.78}, "dipole_e_Å": 0.28, "positions_Å": "O73 7.45 11.89 10.23; O74 6.58 9.39 10.23; O79 4.84 11.39 10.23; Al92 4.46 12.93 10.98; Al95 8.96 11.46 10.98; Al96 5.44 8.29 10.98; F111 8.82 12.80 12.26; F116 3.37 12.13 12.26"}, {"state": "AlF₂Cl", "formula": "AlClF₂", "bonded_neighbours_Å": {"Al1": "F2 1.63, F3 1.63, Cl4 2.06"}, "bader_charges_e": {"Al1": 2.55, "F2": -0.87, "F3": -0.87, "Cl4": -0.81}, "homo_lumo_gap_eV": {"r²SCAN+rVV10": 6.95, "HSE06-D3(BJ)": 7.63}, "positions_Å": "Al1 8.05 7.89 8.24; F2 7.26 8.00 6.82; F3 8.28 6.42 8.90; Cl4 8.73 9.58 9.19"}, {"state": "AlF₃", "formula": "AlF₃", "bonded_neighbours_Å": {"Al1": "F4 1.63, F3 1.63, F2 1.63"}, "bader_charges_e": {"Al1": 2.6, "F4": -0.87}}, {"state": "(AlF₂Cl)₂", "formula": "Al₂Cl₂F₄", "bonded_neighbours_Å": {"Al1": "F2 1.63, F3 1.80, F7 1.80, Cl4 2.06", "Al5": "F6 1.63, F7 1.80, F3 1.80, Cl8 2.06"}, "bader_charges_e": {"Al1": 2.58, "Al5": 2.58, "F7": -0.9, "Cl8": -0.81}}, {"state": "SiCl₄", "formula": "SiCl₄", "bonded_neighbours_Å": {"Si1": "Cl3 2.02, Cl2 2.02, Cl5 2.02, Cl4 2.02"}, "bader_charges_e": {"Si1": 3.03, "Cl5": -0.76}}, {"state": "SiFCl₃", "formula": "SiCl₃F", "bonded_neighbours_Å": {"Si1": "F2 1.57, Cl3 2.01, Cl4 2.01, Cl5 2.01"}, "bader_charges_e": {"Si1": 3.14, "F2": -0.86, "Cl5": -0.76}}]}, "run_times": ["r²SCAN+rVV10 relaxation in our DFT code, with the learned potential PET-MAD choosing the steps, 4 runs (122 to 126 atoms): 31 to 53 s each on 16 vCPUs (AMD EPYC).", "r²SCAN+rVV10 single point in our DFT code, with a search for lower electronic states, 4 runs (122 to 126 atoms): 44 to 105 s each on 16 vCPUs (AMD EPYC, Intel Xeon).", "search for low forms with the learned potential PET-MAD and D3(BJ), 5 runs (122 to 126 atoms): 1,350 to 4,270 s each on 16 vCPUs (AMD EPYC, Intel Xeon).", "search for low forms with the learned potential PET-MAD and D3(BJ) (126 atoms): 1,660 s on 32 vCPUs (Intel Xeon).", "rev-vdW-DF2 single point in our DFT code, with a search for lower electronic states, 4 runs (122 to 126 atoms): 33 to 85 s each on 16 vCPUs (AMD EPYC, Intel Xeon).", "RPBE single point in our DFT code, with a search for lower electronic states, 4 runs (122 to 126 atoms): 21 to 36 s each on 16 vCPUs (AMD EPYC).", "HSE06-D3(BJ) single point in our DFT code, with a search for lower electronic states, 4 runs (122 to 126 atoms): 11 to 15 s each on one H200.", "ωB97M-V single point in our DFT code, with a search for lower electronic states, 4 runs (122 to 126 atoms): 25 to 28 s each on one H200.", "search for a molecule's low forms with the learned potential OrbMol-v2, 7 runs (2 to 7 atoms): 9 to 26 s each on 8 vCPUs (AMD EPYC).", "r²SCAN+rVV10 relaxation of a molecule in our DFT code, with the learned potential OrbMol-v2 choosing the steps, 7 runs (2 to 8 atoms): 12 to 20 s each on 16 vCPUs (AMD EPYC).", "r²SCAN+rVV10 single point of a molecule in our DFT code, with a search for lower electronic states, 7 runs (2 to 8 atoms): 29 to 42 s each on 8 vCPUs (AMD EPYC).", "rev-vdW-DF2 single point of a molecule in our DFT code, with a search for lower electronic states, 7 runs (2 to 8 atoms): 18 to 26 s each on 8 vCPUs (AMD EPYC).", "RPBE single point of a molecule in our DFT code, with a search for lower electronic states, 7 runs (2 to 8 atoms): 9 to 14 s each on 8 vCPUs (AMD EPYC).", "HSE06-D3(BJ) single point of a molecule in our DFT code, with a search for lower electronic states, 6 runs (2 to 5 atoms): 17 to 28 s each on 8 vCPUs (AMD EPYC).", "ωB97M-V single point of a molecule in our DFT code, with a search for lower electronic states, 6 runs (2 to 5 atoms): 59 to 99 s each on 8 vCPUs (AMD EPYC).", "HSE06-D3(BJ) single point of a molecule in our DFT code, with a search for lower electronic states (8 atoms): 12 s on one H200.", "ωB97M-V single point of a molecule in our DFT code, with a search for lower electronic states (8 atoms): 16 s on one H200."]}